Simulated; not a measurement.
{"formula": "NbVAu", "space_group": "Cm", "property": "Mössbauer parameters", "of": {"nucleus": "197Au"}, "method": {"name": "r²SCAN", "program": "dft", "known_error": "Those of linear gold(I) were 11 to 38% too small, and those of square-planar gold(III) up to 1.9 mm/s off, most of all where the measured one is near zero. These runs use the DFT code's usual PAW data, as the ground state did."}, "notes": ["The hyperfine field rests on the calculated magnetic order, leaves out its orbital and dipolar parts, which can be as large, and isn't given as a value. It has hardly been tested at this nucleus, and may be several times off.", "Spin–orbit coupling is left out, which can move the gradients at and beside Au. In our tests it moved some heavy elements' by next to nothing, and Bi's in Bi₂Se₃ by over half.", "The gradients are those of the magnetic state, whose order, uneven filling of the orbitals or slight distortion can give a site a gradient or an asymmetry that the structure's symmetry forbids.", "Where the asymmetry is near 1, the signs and Vzz's axis say little.", "The line was fitted to shifts from −1.47 to +2.45 mm/s, so one outside that range may be further off.", "The remaining notes are on the crystal's structure and ground state.", "r²SCAN can give a metal moments that are too large, or that the real one lacks, and can choose the wrong order.", "r²SCAN's large moments on V made several metals' volumes over 5% too large in our tests."], "values": {"sites": {"Au1": {"isomer_shift_mm_per_s": null, "quadrupole_splitting_mm_per_s": -1.11, "Vzz_1e21_V_per_m2": -9.32, "asymmetry": 0.87, "Vzz_axis": "at 82° to its shortest bond (to V)", "contact_hyperfine_field_T": null}, "Au2": {"isomer_shift_mm_per_s": null, "quadrupole_splitting_mm_per_s": -1.24, "Vzz_1e21_V_per_m2": -10.8, "asymmetry": 0.72, "Vzz_axis": "at 82° to its shortest bond (to V)", "contact_hyperfine_field_T": null}}}, "structure": {"cell": {"a": 9.203, "b": 4.102, "c": 5.69, "beta": 114.52}, "sites": [["Nb", "2a", 0, 0, 0], ["Nb", "2a", 0.312, 0, 0.6405], ["V", "2a", 0.3173, 0, 0.1565], ["V", "2a", 0.636, 0, 0.3132], ["Au", "2a", 0.6582, 0, 0.8239], ["Au", "2a", 0.9736, 0, 0.4798]], "relaxed_in": "r²SCAN", "starting_structure": "a calculated one from the Alexandria database"}, "ground_state": {"method": "r²SCAN", "program": "dft", "energy_above_hull_meV_per_atom": 72, "magnetic_order": "antiferromagnetic"}, "notes_on_the_results": {"notes": ["The parameters are for atoms at rest. Velocities are for the γ ray of 77.3 keV. The splitting has the sign of eQVzz, for the ground level's tabulated quadrupole moment Q of +547 mb (Stone, IAEA, INDC(NDS)-0833, 2021). A site's number counts its element's sites in the structure's order.", "At Au1 the isomer shift comes out as +4.55 mm/s.", "At Au1 the calculation gives a contact hyperfine field of size 24.9 T.", "At Au2 the isomer shift comes out as +4.77 mm/s.", "At Au2 the calculation gives a contact hyperfine field of size 4.7 T.", "By Löwdin's projections in the DFT code, Au1's d orbitals hold 9.49 electrons, and dxy + dx²−y² − (dxz + dyz)/2 − dz² is +0.02, with z along the axis of Vzz; Au2's d orbitals hold 9.48 electrons, and dxy + dx²−y² − (dxz + dyz)/2 − dz² is +0.03, with z along the axis of Vzz. These counts move charge from anions to cations, so they compare only between sites with like neighbours, and to about 0.03 electron. A positive imbalance makes Vzz more positive, but uneven p orbitals, which aren't counted, often outweigh it.", "The isomer shift is against a source in Pt, from the density at the nucleus by a straight line that is fitted to the measured shifts of 12 sites. It misses those by nearly a fifth of their range, so the shift isn't given as a value."]}, "run_times": {"this_property": ["r²SCAN single point with electric field gradients (12 atoms, 972 k-points, spin-polarised): 4.9 min on 16 vCPUs (Intel Xeon).", "r²SCAN single point with electric field gradients on a coarser k-mesh as a check (12 atoms, 540 k-points, spin-polarised): 3.2 min on 16 vCPUs (Intel Xeon).", "r²SCAN single point (12 atoms, 540 k-points, spin-polarised): 3.4 min on 16 vCPUs (Intel Xeon).", "Together these used 3.0 vCPU-hours."]}}